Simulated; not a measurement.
{"formula": "CsCu2Sc3Te6", "space_group": "C2/m", "property": "electric field gradients and quadrupole couplings", "method": {"name": "r²SCAN+rVV10", "program": "dft", "known_error": "In our tests on 74 crystals, 83 quadrupole couplings of various elements lay typically 10% from the measured ones, and within 25% four times in five, though small ones can be far off."}, "notes": ["The gradients are for atoms at rest. Vzz is the tensor's principal value of largest size. A coupling is the size of eQVzz/h, for the isotope's tabulated quadrupole moment Q (Stone, IAEA, INDC(NDS)-0833, 2021). A site's number counts its element's sites in the structure's order.", "Spin–orbit coupling is left out, which can move the gradients at and beside Te. In our tests it moved some heavy elements' by next to nothing, and Bi's in Bi₂Se₃ by over half.", "The remaining notes are on the crystal's structure and ground state.", "r²SCAN+rVV10 puts Cu's and Ag's filled d levels too high, so such a compound's gap is typically 0.6 to 1.1 eV too narrow, and can close.", "With spin–orbit coupling a gap in r²SCAN+rVV10 is usually too narrow, so it needn't be nearer the real one than the gap without."], "structure": {"cell": {"a": 17.808, "b": 4.14, "c": 10.281, "beta": 113.4}, "sites": [["Cs", "2a", 0, 0, 0], ["Cu", "4i", 0.2744, 0, 0.0835], ["Sc", "2c", 0, 0, 0.5], ["Sc", "4i", 0.2883, 0, 0.3651], ["Te", "4i", 0.1401, 0, 0.4225], ["Te", "4i", 0.2981, 0, 0.8517], ["Te", "4i", 0.4267, 0, 0.2848]], "relaxed_in": "r²SCAN+rVV10", "starting_structure": "a calculated one from the Materials Project"}, "values": {"sites": {"Cs": {"Vzz_1e21_V_per_m2": 6.89, "asymmetry": 0.7, "isotope": "133Cs", "quadrupole_coupling_size_MHz": 0.572, "highest_NQR_line_MHz": 0.116}, "Cu": {"Vzz_1e21_V_per_m2": 1.24, "asymmetry": 0.7, "Vzz_axis": "at 13° to its shortest bond (to Te)", "isotope": "63Cu", "quadrupole_coupling_size_MHz": 6.6, "highest_NQR_line_MHz": 3.56}, "Sc1": {"Vzz_1e21_V_per_m2": 1.33, "asymmetry": 0.8, "isotope": "45Sc", "quadrupole_coupling_size_MHz": 7.06, "highest_NQR_line_MHz": 1.41}, "Sc2": {"Vzz_1e21_V_per_m2": -1.42, "asymmetry": 0.08, "isotope": "45Sc", "quadrupole_coupling_size_MHz": 7.55, "highest_NQR_line_MHz": 1.62}, "Te1": {"Vzz_1e21_V_per_m2": 5.27, "asymmetry": 0.02}, "Te2": {"Vzz_1e21_V_per_m2": -18.9, "asymmetry": 0.05}, "Te3": {"Vzz_1e21_V_per_m2": 10.4, "asymmetry": 0.19}}}, "ground_state": {"method": "r²SCAN+rVV10", "program": "dft", "energy_above_hull_meV_per_atom": 0, "magnetic_order": "none"}, "notes_on_the_results": {"notes": ["By Löwdin's projections, Cu's d orbitals hold 9.81 electrons, and dxy + dx²−y² − (dxz + dyz)/2 − dz² is +0.06, with z along the axis of Vzz. These counts move charge from anions to cations, so they compare only between sites with like neighbours, and to about 0.03 electron. A positive imbalance makes Vzz more positive, but uneven p orbitals, which aren't counted, often outweigh it."]}, "run_times": {"this_property": ["r²SCAN+rVV10 single point with electric field gradients (12 atoms, 108 k-points): 14 s on 16 vCPUs (AMD EPYC).", "r²SCAN+rVV10 single point (12 atoms, 108 k-points): 16 s on 16 vCPUs (AMD EPYC).", "Together these used 8.0 vCPU-minutes."]}}